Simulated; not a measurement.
{"formula": "FrPb2Cl5", "space_group": "I4/mcm", "property": "relaxed structure and formation energy", "method": {"name": "r²SCAN+rVV10", "program": "dft", "known_error": "On compounds with a large volume per atom in our tests, it missed measured formation enthalpies by 0.06 eV per atom and volumes by 1.7% on average."}, "notes": ["A learned potential took the relaxation's first steps, and DFT finished it. No distortion of lower symmetry was looked for, except any that an order of spins or orbitals brings, so the crystal may be unstable against one.", "The values with spin–orbit coupling rest on a further run, with no atom moved. All the others leave it out. In our tests on four compounds of Pb, formation energies lay 0.12 eV per atom below measured enthalpies on average without the coupling, and 0.03 below with it.", "The hull is built from a list of measured and predicted phases of these elements, in the same method. Most of those were relaxed by a learned potential and then loosely by DFT, which in a few left the potential's cell as it was.", "A label such as Cl1 counts that element's sites, in the structure's order.", "The formation energy is relative to bcc Fr (a calculated form, as the solid has never been made), fcc Pb and Cl₂ molecules.", "Our list of phases has no other structure of this formula, so none was compared.", "Nearly all the compounds of Fr from which the hull is built are copies of like elements' compounds, so a missing competing phase is likelier than usual.", "Francium has no stable isotope, so this crystal is radioactive.", "Without spin–orbit coupling, the gap in r²SCAN+rVV10 of a halide of Tl or Pb is typically about 10% too narrow.", "With spin–orbit coupling a gap in r²SCAN+rVV10 is usually too narrow, so it needn't be nearer the real one than the gap without."], "values": {"formation_energy_eV_per_atom": -1.691, "energy_above_hull_meV_per_atom": 0, "band_gap_eV": 4.24, "gap_is_direct": false, "least_direct_gap_eV": 4.39, "density_g_per_cm3": 5.54, "volume_Å3_per_atom": 30.54, "magnetic_order": "none", "formation_energy_with_spin_orbit_eV_per_atom": -1.613, "band_gap_with_spin_orbit_eV": 3.49, "least_direct_gap_with_spin_orbit_eV": 3.68, "dimensions_of_bonding": 3, "is_polar": false, "nearest_neighbours_Å": {"Pb–Cl": 2.78, "Fr–Cl": 3.6}, "neighbours": {"Fr": "10 Cl (8 at 3.60 and 2 at 3.72 Å)", "Pb": "8 Cl (2 at 2.78, 2 at 3.02 and 4 at 3.18 Å)", "Cl1": "4 Pb at 3.02 Å and 2 Fr at 3.72 Å", "Cl2": "3 Pb (1 at 2.78 and 2 at 3.18 Å) and 2 Fr at 3.60 Å"}, "shortest_distances_of_other_pairs_Å": {"Pb–Pb": 3.8}, "lowest_mixture_of_other_formulas": [{"formula": "FrPbCl3", "space_group": "Pnma", "share_of_atoms": 0.625, "formation_energy_eV_per_atom": -1.805, "structure_is_by_analogy": true}, {"formula": "PbCl2", "space_group": "Pnma", "share_of_atoms": 0.375, "formation_energy_eV_per_atom": -1.464, "structure_is_from": "the Materials Project"}], "energy_above_that_mixture_meV_per_atom": -14}, "structure": {"cell": {"a": 8.1, "c": 14.893}, "sites": [["Fr", "4a", 0, 0, 0.25], ["Pb", "8h", 0.166, 0.666, 0], ["Cl", "4c", 0, 0, 0], ["Cl", "16l", 0.153, 0.653, 0.3761]], "relaxed_in": "r²SCAN+rVV10", "before_relaxation": {"source": "a guess, made by putting other elements into another crystal's structure, with its cell estimated from like compounds, by learned potentials and a fit to DFT's volumes", "space_group": "I4/mcm", "cell": {"a": 8.211, "c": 15.227}, "sites": [["Fr", "4a", 0, 0, 0.25], ["Pb", "8h", 0.1665, 0.6665, 0], ["Cl", "4c", 0, 0, 0], ["Cl", "16l", 0.1555, 0.6555, 0.3771]]}}, "notes_on_the_results": {"notes": ["Through its 8 Cl, Pb shares faces with 5 Pb, and corners with 2 Pb. That count leaves out Fr.", "The relaxed crystal is itself among the listed phases, one built by analogy with a form of CsPb₂Cl₅.", "No moments survive from a start with parallel spins.", "The band gap is indirect, from a point near k = (0.55, 0, 0.04) to the zone-boundary point k = (0, 0, 1). The least direct gap lies at a point near k = (0.33, 0.33, 0). Here k is in the reciprocal axes of the conventional cell."]}, "run_times": {"relaxation_and_ground_state": ["The learned potential PET-MAD, first guess at the structure, which DFT may not use (16 atoms): 12 s on 4 vCPUs (Intel Xeon).", "r²SCAN+rVV10 single point, 3 runs (16 atoms): from 60 s (75 k-points) to 92 s (16 k-points, spin-polarised) on 4 vCPUs (Intel Xeon), summing to 3.7 min.", "r²SCAN+rVV10 relaxation (16 atoms, 16 k-points, 4 steps): 2.2 min on 4 vCPUs (Intel Xeon).", "r²SCAN+rVV10 single point with band energies, 3 runs (16 atoms, 16 k-points): from 22 s (bands at 25 k-points) to 37 s (bands at 37 k-points) on 16 vCPUs (Intel Xeon), summing to 84 s.", "r²SCAN+rVV10+SOC single point with band energies, 2 runs (16 atoms, 16 k-points): 85 s (bands at 11 k-points) and 11 min (with a search for the band edges over many further k-points) on 16 vCPUs (Intel Xeon).", "Together these used 4.1 vCPU-hours."]}}